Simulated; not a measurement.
{"material": "amorphous La₂₂Ta₂₂Te₅₆ oxide", "family": "optical oxide films and glasses", "design": {"base": "Te", "second": "Ta", "second_percent": 22, "third": "La", "third_percent": 22, "fourth": null, "fourth_percent": 0}, "nominal_atomic_percent": {"La": 7.33, "O": 66.67, "Ta": 7.33, "Te": 18.67}, "method": "One cell of this glass, which learned potentials quenched from the melt and DFT then relaxed. One cell's values scatter about the glass's. Springs kept the hot anions from pairing. So fast a quench leaves more disorder than a real glass has, and the composition may really crystallise or unmix. VASP then calculated the cells in r²SCAN+rVV10 at one k-point, without spin. A cell counts as relaxed if no force is over 0.15 eV/Å. A learned potential proposes how the ions follow a strain or a field, and directions in which it slides are pinned. That can leave one cell's modulus a fifth too high. The moduli are Voigt's averages, an upper bound. Neighbours are counted within 1.32 times the cation's usual distance to its three nearest anions, and their means are over the cations. The mean bond length averages each kind of bond's median. The formation energy is from the elements' crystals and molecules, whose runs had their own cutoff and k-meshes, with no correction. The electrons' responses are plain r²SCAN's. The spectrum is of independent electrons on a finer mesh, with the empty bands raised by HSE06's shift. Tauc's line is fitted where α is 30,000 to 200,000 per cm, and no gap is given where it ends well below the cells' lowest transitions. The index is at 633 nm, from ε∞ in a finite field, with that spectrum's dispersion.", "check_against_measurements": {"summary": "Against measurements on dense films and bulk glasses of oxides and oxynitrides, this method's mean error, and its root-mean-square error in a change, were: density 1% low and 5% (45 cases); Young's modulus 18% low and 21% (29 cases); index 1% high and 3% (34 cases); dielectric constant κ 3% low and 37% (76 cases); Tauc gap 13% low and 23% (31 cases, and 1 with no value). Over amorphous materials of all sorts, they were 1% high and 2% for 50 bond lengths, and 1% high and 13% for 53 coordination numbers. No formation energy or thermal conductivity was compared.", "properties": {"density": {"bar": "met", "least_change_taken_as_resolved": "12%"}, "Young's modulus": {"bar": "missed, with an error in a change of 21% (23% among films), against a bar of 11% and 64% for predicting no change", "least_change_taken_as_resolved": "26%"}, "refractive index": {"bar": "missed, with an error in a change of 4.1% among films, against a bar of 3.5% and 19% for predicting no change", "least_change_taken_as_resolved": "7%"}, "dielectric constant κ": {"bar": "missed, with an error in a change of 37% (45% among films), against a bar of 15% and 90% for predicting no change", "least_change_taken_as_resolved": "57%"}, "Tauc gap": {"bar": "missed, with an error in a change of 23%, against a bar of 9% and 39% for predicting no change", "least_change_taken_as_resolved": "26%"}, "mean bond length": {"bar": "missed, with an error in a change of 2.7% among films, against a bar of 2% and 22% for predicting no change", "least_change_taken_as_resolved": "4%"}, "mean coordination number": {"bar": "missed, with an error in a change of 13% (15% among films), against a bar of 10% and 69% for predicting no change", "least_change_taken_as_resolved": "17%"}}}, "atoms_in_the_cell": {"La": 7, "O": 66, "Ta": 7, "Te": 19}, "density_g_per_cm3": 6.018, "youngs_modulus_gpa": 64.835, "mean_coordination": 5.182, "mean_bond_length_angstrom": 2.14, "formation_energy_ev_per_atom": -2.115, "static_dielectric_constant": 19.433, "refractive_index": 2.081, "tauc_gap_ev": 4.003, "bulk_modulus_gpa": 50.541, "shear_modulus_gpa": 25.204, "electronic_dielectric_constant": 4.126, "hse06_gap_between_levels_at_gamma_ev": 3.973, "failures": [], "structure_from_the_learned_potential": {"cubic_cell_side_angstrom": 11.606, "positions_angstrom": {"La": [[2.307, 7.952, 3.707], [4.099, 4.922, 9.788], [1.633, 1.987, 6.887], [10.896, 7.244, 9.142], [11.102, 8.848, 0.975], [4.632, 11.199, 4.637], [4.776, 7.997, 7.073]], "O": [[2.83, 6.832, 5.982], [8.134, 9.797, 11.435], [11.481, 8.395, 3.254], [3.636, 7.469, 9.206], [10.743, 2.118, 6.789], [9.976, 11.275, 6.301], [10.16, 4.026, 1.571], [2.74, 0.098, 5.99], [10.354, 8.739, 7.452], [10.54, 9.847, 9.919], [3.427, 9.277, 5.547], [4.726, 7.592, 3.424], [6.099, 9.185, 5.316], [8.776, 2.404, 5.387], [4.886, 3.762, 3.247], [7.766, 0.904, 10.197], [5.081, 5.402, 7.625], [10.508, 2.641, 10.853], [8.797, 7.065, 10.18], [8.564, 10.663, 8.501], [1.382, 4.674, 1.218], [0.469, 2.161, 1.213], [9.985, 1.669, 3.042], [9.145, 9.431, 2.622], [5.474, 2.622, 9.578], [5.72, 1.385, 0.268], [6.028, 9.823, 7.971], [8.006, 5.818, 1.433], [1.938, 4.329, 6.471], [6.329, 9.818, 2.825], [3.366, 9.967, 8.136], [1.287, 8.645, 8.234], [10.745, 6.455, 0.266], [7.615, 3.791, 3.388], [1.603, 5.41, 10.05], [5.264, 1.119, 2.935], [0.279, 3.073, 8.803], [1.501, 7.533, 1.591], [5.814, 3.77, 1.019], [2.351, 4.899, 3.741], [3.581, 6.178, 0.173], [6.341, 5.751, 10.281], [8.878, 6.295, 5.362], [3.444, 2.502, 5.213], [0.764, 9.268, 5.493], [2.932, 10.276, 3.091], [3.546, 2.877, 11.39], [6.413, 0.402, 6.314], [3.43, 0.529, 1.056], [8.175, 2.221, 0.967], [9.945, 0.181, 0.444], [8.19, 11.603, 4.119], [6.14, 6.438, 5.485], [11.01, 11.05, 3.94], [0.215, 6.365, 5.454], [2.735, 2.572, 2.49], [0.386, 1.782, 4.749], [3.095, 2.758, 8.703], [6.275, 3.622, 5.882], [1.628, 1.191, 10.334], [10.372, 0.671, 9.121], [1.165, 10.384, 0.861], [0.726, 11.216, 7.604], [10.429, 5.313, 7.546], [7.072, 7.242, 7.97], [1.072, 7.885, 10.692]], "Ta": [[9.004, 11.043, 10.501], [10.586, 10.492, 7.976], [2.105, 10.096, 6.678], [1.785, 6.258, 0.184], [10.31, 1.089, 4.917], [4.478, 2.158, 1.651], [10.005, 1.986, 1.225]], "Te": [[6.989, 7.45, 9.894], [7.373, 10.442, 6.867], [1.156, 3.562, 2.714], [10.255, 5.142, 5.667], [3.772, 1.551, 9.997], [7.038, 2.326, 4.702], [6.829, 5.37, 6.899], [3.808, 4.276, 4.89], [7.926, 10.857, 2.398], [6.465, 8.044, 3.843], [1.918, 11.546, 2.091], [1.462, 6.057, 6.953], [6.41, 4.911, 2.421], [10.59, 9.332, 4.604], [10.098, 2.451, 8.563], [0.891, 2.881, 10.785], [9.374, 5.149, 0.259], [2.526, 8.931, 9.689], [6.964, 2.485, 10.918]]}}, "structure_relaxed_by_dft": {"cubic_cell_side_angstrom": 11.643, "positions_angstrom": {"La": [[2.321, 8.162, 3.582], [4.343, 4.978, 9.725], [1.784, 2.109, 6.993], [10.397, 7.095, 8.94], [10.907, 9.058, 0.924], [4.653, 11.317, 4.747], [4.707, 7.929, 6.925]], "O": [[2.677, 6.947, 5.748], [7.966, 10.116, 11.369], [11.578, 8.68, 3.193], [2.932, 7.078, 8.64], [10.89, 2.184, 6.801], [10.141, 11.277, 6.278], [10.352, 3.954, 1.533], [3.078, 0.165, 6.453], [10.282, 8.81, 7.362], [10.494, 9.953, 9.951], [3.389, 9.425, 5.552], [4.724, 7.593, 3.406], [6.035, 9.275, 5.194], [8.853, 2.216, 5.448], [4.837, 3.718, 3.25], [7.911, 1.163, 10.104], [5.365, 5.614, 7.651], [10.634, 2.536, 10.853], [8.972, 7.392, 10.975], [8.623, 10.71, 8.449], [1.492, 4.699, 1.409], [0.565, 2.122, 1.099], [10.2, 1.699, 3.105], [9.0, 9.748, 2.471], [5.575, 2.756, 9.685], [5.861, 1.478, 0.289], [6.278, 9.32, 7.969], [8.155, 5.623, 1.771], [1.977, 4.529, 6.737], [6.22, 9.864, 2.679], [3.375, 9.634, 8.226], [0.972, 9.099, 8.347], [10.728, 6.6, 1.188], [7.679, 3.231, 3.273], [11.316, 5.355, 10.73], [5.374, 1.121, 2.949], [0.346, 3.061, 8.848], [1.515, 7.595, 1.431], [5.958, 3.821, 1.155], [2.324, 4.709, 3.906], [2.74, 5.99, 11.04], [6.295, 6.1, 10.552], [8.806, 5.771, 5.091], [3.616, 2.535, 5.41], [0.815, 9.364, 5.561], [2.969, 10.427, 3.094], [3.676, 2.946, 11.527], [6.53, 0.057, 6.473], [3.558, 0.541, 1.02], [8.335, 2.212, 0.908], [9.994, 0.163, 0.414], [7.908, 0.259, 3.885], [6.375, 6.714, 5.547], [11.074, 11.149, 3.947], [0.078, 6.241, 5.24], [2.774, 2.452, 2.54], [0.639, 1.76, 4.84], [3.185, 2.916, 8.863], [6.391, 3.903, 5.634], [1.763, 1.259, 10.374], [10.435, 0.677, 9.041], [1.281, 10.317, 0.759], [0.767, 11.438, 7.489], [10.363, 5.135, 7.339], [8.028, 7.055, 8.54], [0.649, 7.715, 10.492]], "Ta": [[9.02, 11.247, 10.441], [10.786, 10.476, 8.038], [2.184, 10.21, 6.845], [1.127, 6.221, 0.252], [10.564, 1.128, 4.993], [4.576, 2.237, 1.704], [10.148, 1.99, 1.254]], "Te": [[7.243, 7.663, 10.149], [7.539, 10.176, 6.895], [1.226, 3.475, 2.797], [10.346, 4.854, 5.474], [3.862, 1.657, 10.12], [7.159, 1.998, 4.691], [7.028, 5.355, 6.695], [3.941, 4.264, 4.883], [7.677, 11.011, 2.138], [6.45, 8.141, 3.75], [1.984, 11.58, 1.927], [1.332, 6.25, 6.799], [6.706, 4.769, 2.648], [10.738, 9.452, 4.681], [10.203, 2.488, 8.565], [0.909, 2.897, 10.831], [9.617, 5.298, 0.372], [2.276, 8.554, 9.676], [7.074, 2.638, 11.017]]}}, "run_times": ["melt and quench on the learned potential PET-MAD-S 1.6 (with VASP's single points, to correct its pressure), 6 runs (96 to 102 atoms): 7,260 to 7,809 s each on 4 vCPUs (AMD EPYC).", "r²SCAN+rVV10 relaxation in VASP, 6 runs (96 to 102 atoms): 944 to 4,084 s each on 16 vCPUs (AMD EPYC, Intel Xeon).", "r²SCAN response to a field in VASP, 4 runs (96 to 102 atoms): 1,456 to 4,904 s each on 16 vCPUs (AMD EPYC, Intel Xeon).", "r²SCAN response to a field in VASP (again, by damped steps, as the Born charges had missed their sum rule) (99 atoms): 7,509 s on 16 vCPUs (AMD EPYC).", "r²SCAN+rVV10 force constants in VASP, 4 runs (96 to 102 atoms): 631 to 1,567 s each on 16 vCPUs (AMD EPYC, Intel Xeon).", "r²SCAN+rVV10 elastic constants in VASP, 6 runs (96 to 102 atoms): 1,095 to 1,727 s each on 16 vCPUs (AMD EPYC, Intel Xeon).", "HSE06 levels in VASP, 4 runs (96 to 102 atoms): 346 to 447 s each on 16 vCPUs (AMD EPYC, Intel Xeon).", "r²SCAN optical spectrum in VASP, 4 runs (96 to 102 atoms): 645 to 1,144 s each on 16 vCPUs (AMD EPYC, Intel Xeon)."]}